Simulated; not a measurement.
{"material": "amorphous Si₈₂B₁₈ oxynitride with 82% N", "nominal_atomic_percent": {"B": 7.64, "N": 47.17, "O": 10.36, "Si": 34.83}, "how_its_cells_were_made": "The learned potential PET-MAD-S 1.6 cooled 6 melts of about 100 atoms (starting temperature 3800 to 4200 K) at 110 K/ps, with its pressure corrected to DFT's, to 45% of their starting temperature, and then to 300 K in a few ps. VASP, in r²SCAN+rVV10 without spin, then relaxed each glass's atoms and volume at 0 K. Springs kept the hot anions from pairing. So fast a quench leaves more disorder than a real glass has, and the composition may really crystallise or unmix.", "cell": "Number 3 of 6. One cell's values scatter about the glass's.", "atoms_in_the_cell": {"B": 8, "N": 46, "O": 11, "Si": 34}, "structure": {"method": "A learned potential's quench, last relaxed in r²SCAN+rVV10 by our DFT code.", "cubic_cell_side_angstrom": 10.203, "positions_angstrom": {"B": [[0.66, 5.2, 6.53], [4.38, 3.28, 10.17], [8.75, 8.97, 8.42], [7.51, 3.22, 2.24], [0.44, 5.94, 2.14], [0.62, 8.81, 4.77], [0.6, 0.75, 1.36], [5.94, 2.03, 3.68]], "N": [[2.79, 1.97, 4.9], [8.6, 7.94, 7.44], [0.21, 3.04, 4.11], [4.16, 2.64, 7.11], [7.94, 3.64, 4.88], [9.47, 8.17, 4.57], [0.92, 9.2, 6.25], [7.93, 0.95, 0.11], [4.35, 7.94, 4.61], [6.62, 4.18, 7.12], [4.46, 6.03, 2.54], [0.56, 1.86, 0.43], [6.95, 7.05, 3.54], [6.82, 4.46, 2.29], [5.7, 1.42, 4.98], [8.27, 8.57, 9.73], [3.17, 7.54, 7.25], [1.72, 8.91, 3.82], [8.92, 2.72, 8.84], [1.83, 4.35, 6.11], [8.49, 0.92, 4.82], [4.73, 7.0, 9.84], [1.54, 3.38, 8.43], [9.44, 5.55, 2.88], [7.78, 6.2, 6.06], [1.62, 0.61, 8.44], [1.25, 8.14, 8.97], [5.41, 5.11, 4.6], [9.14, 0.07, 7.96], [0.2, 2.03, 6.43], [4.16, 4.35, 1.01], [1.18, 4.64, 1.88], [7.84, 9.49, 2.51], [6.77, 1.34, 7.42], [0.66, 6.62, 6.43], [8.86, 3.22, 1.66], [5.54, 7.59, 7.27], [7.11, 1.95, 2.79], [6.99, 9.05, 5.45], [1.44, 9.85, 1.01], [3.8, 9.95, 5.92], [9.65, 4.63, 7.1], [0.76, 7.25, 1.61], [3.35, 8.03, 1.46], [4.83, 2.78, 3.12], [3.15, 2.55, 0.0]], "O": [[5.51, 3.06, 9.4], [9.94, 0.78, 2.45], [5.88, 9.33, 0.67], [3.78, 0.26, 3.14], [3.66, 9.59, 9.51], [3.87, 5.1, 8.01], [7.57, 5.82, 8.89], [9.88, 6.15, 9.69], [2.31, 2.48, 2.4], [7.78, 6.7, 1.11], [2.39, 5.92, 0.01]], "Si": [[3.81, 6.26, 0.95], [1.43, 2.89, 5.27], [1.53, 7.87, 7.24], [4.13, 1.43, 5.87], [2.92, 3.91, 7.43], [4.32, 8.35, 6.29], [6.78, 4.65, 5.43], [4.49, 8.6, 0.31], [7.82, 8.46, 3.92], [3.38, 9.34, 4.27], [10.03, 3.93, 2.7], [4.33, 6.68, 8.21], [7.06, 7.77, 6.64], [1.82, 8.51, 2.07], [10.18, 3.2, 7.79], [9.12, 2.26, 0.31], [5.76, 2.85, 7.77], [2.02, 9.57, 9.57], [1.07, 6.87, 10.14], [2.51, 3.67, 1.29], [7.77, 5.9, 2.51], [5.13, 4.44, 2.71], [7.01, 0.59, 5.75], [9.08, 2.52, 5.08], [1.78, 2.02, 9.41], [0.44, 0.38, 7.17], [3.44, 1.86, 3.31], [8.4, 0.8, 3.07], [8.0, 5.13, 7.5], [5.24, 6.67, 3.89], [9.32, 7.24, 6.02], [7.49, 9.58, 0.77], [8.39, 6.83, 9.86], [8.05, 1.22, 8.58]]}}, "density": {"method": "The volume that VASP's r²SCAN+rVV10 gave after the learned potential's quench.", "known_error": "It was 4% from the measured density (root mean square) in 45 oxide glasses and dense films.", "g_per_cm3": 2.91}, "thermal_conductivity": {"method": "Calculated by the harmonic theory of Allen and Feldman, in r²SCAN+rVV10 without spin, by our plane-wave PAW DFT code. That relaxed the cell's atoms again at its volume, to 0.003 eV/Å, and found its force constants by perturbation theory, at 500 eV and Γ. They were interpolated to 4×4×4 wavevectors, with the long-ranged forces of the Born charges. A mode's diffusivity sums its couplings to the others by the heat flux, and we gave that sum's delta function a Gaussian's standard deviation of 2 meV, which is four spacings of the lower half of the modes. The modes have Bose–Einstein statistics, and the structure is frozen at every temperature. Anharmonicity, the long free paths of sound waves, any electrons' heat and a film's interfaces are left out.", "known_error": "It usually reads low, and it failed its check on films. For about 55 bulk oxide glasses at room temperature, it gave a median 0.8 of the measured value, and 0.65 to 1.1 for eight in ten. About a quarter of those were measured as diffusivities, which we multiplied by our own heat capacities. For 19 oxide and nitride films the median was 0.8 too, but that range was 0.5 to 1.6, and it predicted the changes between one laboratory's films no better than assuming none. In–Zn and In–Ga–Zn oxides read 0.45 to 0.75, and no oxide of Hf or Zr could be checked. Other temperatures are nearly unchecked, and the cold values can be much lower still, as Si₃N₄'s was at 100 K.", "cautions": ["Some of these results are doubtful; see the notes after them."], "at_300_k_w_per_m_k": 1.32, "along_x_y_and_z_at_300_k_w_per_m_k": [1.34, 1.35, 1.27], "by_temperature_w_per_m_k": {"100 K": 0.472, "150 K": 0.769, "200 K": 1.0, "250 K": 1.18, "300 K": 1.32, "400 K": 1.51, "500 K": 1.63, "600 K": 1.71}, "notes_on_the_results": {"cautions": ["In this cell, halving or doubling the Gaussian changes the value at 100 K by 21%."]}}, "dielectric_response": {"method": "Perturbation theory in r²SCAN+rVV10 by our DFT code, on a shifted 2×2×2 mesh, with the ions' part from the harmonic modes at Γ. One soft mode can dominate that part in a cell.", "known_error": "These weren't themselves checked against measurements. In 356 oxide cells both constants were a median 2% above those of a method in VASP, whose static constant erred by about 25% against measured oxides. That one was 1.6 to 1.8 times too high for five of nine films with much La or Zr, and only 0.4 to 0.6 of the four highest measured constants, those of Nb₂O₅, SrTa₂O₆, LaLuO₃ and a bismuth borate.", "electronic_dielectric_constant": 3.79, "static_dielectric_constant": 7.66, "mean_born_charges_e": {"B": 2.16, "N": -2.36, "O": -1.99, "Si": 3.32}}, "run_times": ["r²SCAN+rVV10 relaxation, perturbation theory with a field and Allen–Feldman sums in our DFT code (99 atoms): 339 s on 16 vCPUs (AMD EPYC)."]}